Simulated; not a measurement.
{"formula": "CaAl4O7", "space_group": "C2/c", "property": "spin–orbit splittings at the band edges", "method": {"name": "r²SCAN with spin–orbit coupling", "program": "dft", "known_error": "In our tests on 11 semiconductors with no atom heavier than tellurium, r²SCAN's split-off energies were typically 5% under the measured ones (in Carrier and Wei, arXiv:cond-mat/0403409), while its gaps are usually too narrow, and its spin splittings have had only one test against measurement (Sakano et al., arXiv:1205.3005)."}, "notes": ["The bands, and so the gap, were made self-consistent with spin–orbit coupling, with no atom moved.", "The crystal has an inversion, which with time reversal keeps every level twofold, so no band's spins are split.", "Coordinates of k are in the reciprocal axes of the conventional cell.", "The remaining notes are on the crystal's structure and ground state.", "A crystal with this formula and space group has been made, but this one began from another, predicted structure, and needn't have the same arrangement of atoms.", "The gap in r²SCAN is typically 20 to 30% too narrow, by our tests."], "structure": {"cell": {"a": 12.647, "b": 9.104, "c": 5.207, "beta": 98.29}, "sites": [["Ca", "4e", 0, 0.1456, 0.25], ["Al", "8f", 0.1099, 0.4414, 0.5077], ["Al", "8f", 0.1704, 0.0938, 0.7213], ["O", "4e", 0, 0.4954, 0.25], ["O", "8f", 0.1147, 0.041, -0.0057], ["O", "8f", 0.1167, 0.2557, 0.5839], ["O", "8f", 0.1908, 0.4416, 0.2343]], "relaxed_in": "r²SCAN", "starting_structure": "a calculated one from the Open Quantum Materials Database"}, "values": {"r²SCAN_gap_without_the_coupling_eV": 5.1, "r²SCAN_gap_with_the_coupling_eV": 5.1, "valence_top_at": "zone-boundary point k = (1, 0, 0)", "conduction_bottom_at": "Γ", "valence_spin_splitting_meV": 0, "valence_spin_splitting_coefficient_α_eV_Å": 0, "conduction_spin_splitting_meV": 0, "conduction_spin_splitting_coefficient_α_eV_Å": 0}, "ground_state": {"method": "r²SCAN", "program": "dft", "energy_above_hull_meV_per_atom": 52, "magnetic_order": "none"}, "notes_on_the_results": {"notes": ["Without the coupling, neither edge is a threefold level that lies clear of the other bands, so no split-off energy is given.", "The remaining notes are on the crystal's structure and ground state.", "Another structure of this formula, a measured one (COD 3500014) in space group C2/c too but with its atoms arranged differently, lies 49 meV per atom below the crystal."]}, "run_times": {"this_property": ["r²SCAN+SOC single point with band energies (24 atoms, 30 k-points, with a search for the band edges over many further k-points): 13 s on 16 vCPUs (AMD EPYC)."]}}